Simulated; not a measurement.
{"formula": "AgCu(SeO4)2", "space_group": "P-1", "property": "band gap", "method": {"name": "HSE06, without phonons or spin–orbit coupling", "program": "dft", "known_error": "In our tests on 44 magnetic insulators of 3d metals, HSE06 missed the measured gap, mostly an edge of absorption, by 0.7 eV on average, and was usually too wide."}, "notes": ["Whether the gap is direct is judged in the zone of the magnetic cell, which is 4 times as large as the crystal's primitive cell and folds its bands.", "HSE06 can hold up moments and open a false gap in a compound of more than divalent copper that is really a metal.", "The remaining notes are on the crystal's structure and ground state.", "r²SCAN binds monovalent Cu in oxides too weakly against divalent Cu and the metal, by about 0.1 eV for each Cu atom in our test against measurement. So it makes Cu₂O unstable against CuO and Cu, though the real one is stable.", "r²SCAN can choose the wrong magnetic order, or give one to a crystal that really has none."], "caution": "The crystal's structure or ground state is in some doubt; see the notes after the results.", "structure": {"cell": {"a": 4.882, "b": 4.968, "c": 7.084, "alpha": 94.58, "beta": 93.3, "gamma": 110.44}, "sites": [["Ag", "1a", 0, 0, 0], ["Cu", "1b", 0, 0, 0.5], ["Se", "2i", 0.3517, 0.6461, 0.2689], ["O", "2i", 0.2145, 0.2861, 0.2556], ["O", "2i", 0.2388, 0.7664, 0.4607], ["O", "2i", 0.2675, 0.748, 0.0651], ["O", "2i", 0.2848, 0.252, 0.706]], "relaxed_in": "r²SCAN", "starting_structure": "a calculated one, made by putting other elements into a structure from the Materials Project or the Crystallography Open Database and relaxing it with the learned potential PET-OMat"}, "values": {"band_gap_eV": 1.91, "gap_type": "indirect", "least_direct_gap_eV": 2.07, "sizes_of_the_largest_moments_within_atomic_spheres_μB": {"Cu": 0.79, "Ag": 0.56}}, "ground_state": {"method": "r²SCAN", "program": "dft", "energy_above_hull_meV_per_atom": 12, "band_gap_eV": 0.41, "magnetic_order": "antiferromagnetic"}, "notes_on_the_results": {"notes": ["The remaining notes are on the crystal's structure and ground state.", "The crystal's relaxation began in space group C2/m with 12 atoms in the primitive cell, and didn't keep that symmetry.", "Against the structure on which the magnetic orders were first compared, the lowest one's relaxation strains the crystal by up to 7.3% and shifts atoms by up to 0.24 Å."]}, "run_times": {"this_property": ["HSE06 single point with band energies (48 atoms, 15 k-points, bands at 10 k-points, spin-polarised): 2.7 min on 32 vCPUs (AMD EPYC)."]}}